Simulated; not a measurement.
{"formula": "Ir4Si5", "space_group": "P2_1/m", "property": "electron–phonon coupling and superconductivity", "method": {"name": "Harmonic phonons and their coupling to the electrons by linear response in r²SCAN, without spin–orbit coupling, and then the isotropic Eliashberg equations, with an assumed μ* of 0.13, the conventional value (arXiv:cond-mat/9604124), which we take at the phonons' root mean square energy", "program": "dft", "known_error": "In our tests on 39 superconductors it gave 0.3 to 5.5 times the measured transition temperature, and typically 1.3 times, on 20 its λ was typically 1.5 times the value inferred from experiment, and a few metals that hardly superconduct, or don't, got transitions of up to 12 K."}, "notes": ["The mesh of phonons stands for a supercell 12 Å wide. The electrons' smearing of 0.4 eV, with which the phonons were calculated, can hide a weak charge-density wave. For the sums over the Fermi surface, the phonons and their coupling were interpolated onto a much denser mesh.", "Spin–orbit coupling is left out, which may matter with Ir.", "A transition temperature of zero means that none was found down to 0.1 K."], "caution": "Some of these results are doubtful; see the notes after them.", "structure": {"cell": {"a": 5.912, "b": 3.622, "c": 12.376, "beta": 100.14}, "sites": [["Ir", "2e", 0.1043, 0.25, 0.2733], ["Ir", "2e", 0.2177, 0.25, 0.0489], ["Ir", "2e", 0.2948, 0.25, 0.7306], ["Ir", "2e", 0.2995, 0.25, 0.5009], ["Si", "2e", 0.0296, 0.25, 0.8583], ["Si", "2e", 0.4677, 0.25, 0.2246], ["Si", "2e", 0.4944, 0.25, 0.922], ["Si", "2e", 0.6438, 0.25, 0.6371], ["Si", "2e", 0.8917, 0.25, 0.4256]], "relaxed_in": "r²SCAN", "starting_structure": "a calculated one from the Materials Project"}, "values": {"electron_phonon_coupling_lambda": 0.31, "lambda_by_the_element_that_moves": {"Ir": 0.23, "Si": 0.08}, "three_lowest_branches_share_of_lambda_percent": 31, "most_strongly_coupled_share_of_the_zone_that_gives_half_of_lambda_percent": 29, "superconducting_temperature_K": 0.0, "superconducting_temperature_at_other_mu_star_K": {"0.10": 0.11, "0.16": 0}, "superconducting_temperature_anisotropic_K": 0.0, "sommerfeld_coefficient_with_phonon_enhancement_mJ_per_K2_per_mol_of_formula_units": 3.8, "states_of_both_spins_at_fermi_level_per_eV_per_atom": 0.14, "plasma_energy_eV": 3.5, "root_mean_square_fermi_speed_1e6_m_per_s": 0.71, "coupling_weighted_logarithmic_mean_phonon_energy_meV": 15, "coupling_weighted_root_mean_square_phonon_energy_meV": 23, "lambda_times_mean_square_phonon_energy_meV2": 170, "phonon_energy_below_which_half_of_lambda_lies_meV": 11, "highest_phonon_energy_meV": 63}, "ground_state": {"method": "r²SCAN", "program": "dft", "energy_above_hull_meV_per_atom": 0, "magnetic_order": "none"}, "notes_on_the_results": {"notes": ["With an eighth of the points on the mesh for the Fermi surface, λ comes out within 1%. The full mesh's density of states is within 3% of the converged one. The phonons' own mesh wasn't refined. At q = (0, 0, 0.5), q = (0, 0.5, 0), q = (0, 0.5, 0.5), q = (0.5, 0, 0), q = (0.5, 0, −0.5) and q = (0.5, 0.5, −0.5) in the reciprocal axes of the cell that is given, where a distortion would double the primitive cell, the phonons are merely interpolated, so an instability there could be missed.", "The remaining notes are on the crystal's structure and ground state.", "Learned potentials relaxed some other structures of this formula and put them higher, and DFT didn't calculate them, so one may still be lower."]}, "run_times": {"this_property": ["r²SCAN single point, 2 runs (18 atoms): 9 s (40 k-points) and 80 s (336 k-points) on 4 vCPUs.", "r²SCAN relaxation (18 atoms, 144 k-points, 2 steps): 13 s on 16 vCPUs (AMD EPYC).", "r²SCAN DFPT electron–phonon coupling with its ground state, Boltzmann resistivity and Eliashberg equations (18 atoms, 162 k-points, 6-point q-mesh, 3,072-point fine k- and q-mesh): 2.2 h on 60 vCPUs (Intel Xeon).", "Together these used 130 vCPU-hours."]}}